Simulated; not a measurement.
{"material": "amorphous In₅₀Ge₃₀Si₂₀ oxide", "nominal_atomic_percent": {"Ge": 10.91, "In": 18.18, "O": 63.64, "Si": 7.27}, "how_its_cells_were_made": "The learned potential PET-MAD-S 1.6 cooled 6 melts of about 99 atoms (starting temperature 3400 to 3800 K) at 76 to 84 K/ps, with its pressure corrected to DFT's, to 45% of their starting temperature, and then to 300 K in a few ps. VASP, in r²SCAN+rVV10 without spin, then relaxed each glass's atoms and volume at 0 K. Springs kept the hot anions from pairing. So fast a quench leaves more disorder than a real glass has, and the composition may really crystallise or unmix.", "cell": "Number 1 of 6. One cell's values scatter about the glass's.", "atoms_in_the_cell": {"Ge": 11, "In": 18, "O": 63, "Si": 7}, "structure": {"method": "A learned potential's quench, last relaxed in r²SCAN+rVV10 by our DFT code.", "cubic_cell_side_angstrom": 10.831, "positions_angstrom": {"Ge": [[8.24, 4.89, 7.79], [8.7, 0.67, 0.85], [7.87, 5.76, 0.1], [9.61, 0.5, 5.87], [10.75, 7.22, 0.95], [0.09, 6.54, 7.26], [3.92, 9.23, 1.06], [1.6, 4.39, 0.69], [2.71, 1.28, 3.96], [2.75, 3.66, 8.9], [5.85, 2.79, 8.38]], "In": [[1.09, 10.6, 1.11], [7.84, 0.14, 8.84], [7.38, 2.46, 5.37], [5.82, 0.78, 2.99], [6.93, 9.15, 0.97], [2.3, 7.47, 9.99], [5.54, 10.13, 6.15], [2.07, 10.13, 6.3], [8.31, 8.08, 6.77], [9.57, 5.33, 4.85], [4.42, 6.69, 4.31], [4.21, 0.09, 9.27], [3.94, 3.84, 6.06], [9.74, 9.25, 3.57], [0.71, 2.89, 6.39], [10.61, 2.69, 3.08], [10.02, 3.2, 10.03], [5.97, 7.55, 9.12]], "O": [[8.9, 5.08, 9.64], [8.94, 4.31, 3.21], [5.34, 9.36, 10.33], [4.24, 4.51, 4.08], [6.88, 9.24, 7.76], [8.48, 10.0, 10.57], [7.04, 0.41, 1.41], [2.57, 2.4, 5.29], [3.72, 7.57, 0.6], [5.95, 8.33, 5.06], [7.37, 7.45, 10.67], [6.73, 2.81, 3.27], [2.61, 7.09, 3.56], [9.94, 10.6, 1.9], [1.34, 1.23, 2.85], [0.59, 8.53, 10.8], [2.83, 8.23, 6.15], [9.26, 6.4, 1.16], [0.12, 2.12, 8.27], [0.2, 7.76, 2.63], [1.28, 6.13, 0.55], [10.1, 4.95, 7.46], [0.51, 0.74, 5.95], [1.73, 6.66, 8.02], [9.98, 7.81, 7.95], [3.94, 10.41, 7.32], [2.34, 9.31, 2.2], [3.96, 7.46, 8.54], [8.08, 4.37, 6.02], [0.92, 9.3, 4.41], [8.5, 1.04, 7.09], [2.69, 1.84, 9.02], [0.06, 3.65, 1.16], [0.25, 3.86, 4.7], [5.98, 5.5, 10.2], [3.42, 10.69, 4.61], [3.08, 10.52, 0.15], [6.53, 0.51, 4.87], [5.95, 1.01, 8.54], [4.97, 4.23, 1.57], [4.42, 3.9, 8.2], [9.22, 1.63, 4.58], [1.43, 10.47, 8.35], [9.15, 9.67, 5.51], [6.14, 6.64, 3.16], [7.78, 8.75, 2.92], [7.32, 6.43, 7.75], [3.4, 4.55, 10.44], [2.44, 3.98, 2.18], [7.49, 3.42, 8.41], [8.31, 7.16, 4.83], [2.14, 4.09, 7.3], [0.17, 6.66, 5.54], [8.68, 1.66, 10.18], [4.05, 2.06, 2.94], [1.2, 4.0, 9.8], [7.49, 4.31, 1.04], [5.45, 2.85, 10.21], [5.66, 2.7, 6.49], [8.89, 2.2, 1.88], [0.57, 1.11, 10.51], [5.13, 9.64, 2.24], [4.01, 5.99, 6.29]], "Si": [[7.9, 3.46, 2.34], [7.03, 7.71, 3.96], [3.96, 3.74, 2.7], [5.06, 4.3, 10.79], [1.16, 1.07, 9.0], [3.16, 7.07, 7.16], [1.67, 8.32, 3.34]]}}, "density": {"method": "The volume that VASP's r²SCAN+rVV10 gave after the learned potential's quench.", "known_error": "It was 4% from the measured density (root mean square) in 45 oxide glasses and dense films.", "g_per_cm3": 5.32}, "thermal_conductivity": {"method": "Calculated by the harmonic theory of Allen and Feldman, in r²SCAN+rVV10 without spin, by our plane-wave PAW DFT code. That relaxed the cell's atoms again at its volume, to 0.003 eV/Å, and found its force constants by perturbation theory, at 500 eV and Γ. They were interpolated to 4×4×4 wavevectors, with the long-ranged forces of the Born charges. A mode's diffusivity sums its couplings to the others by the heat flux, and we gave that sum's delta function a Gaussian's standard deviation of 1.2 meV, which is four spacings of the lower half of the modes. The modes have Bose–Einstein statistics, and the structure is frozen at every temperature. Anharmonicity, the long free paths of sound waves, any electrons' heat and a film's interfaces are left out.", "known_error": "It usually reads low, and it failed its check on films. For about 55 bulk oxide glasses at room temperature, it gave a median 0.8 of the measured value, and 0.65 to 1.1 for eight in ten. About a quarter of those were measured as diffusivities, which we multiplied by our own heat capacities. For 19 oxide and nitride films the median was 0.8 too, but that range was 0.5 to 1.6, and it predicted the changes between one laboratory's films no better than assuming none. In–Zn and In–Ga–Zn oxides read 0.45 to 0.75, and no oxide of Hf or Zr could be checked. Other temperatures are nearly unchecked, and the cold values can be much lower still, as Si₃N₄'s was at 100 K.", "at_300_k_w_per_m_k": 0.608, "along_x_y_and_z_at_300_k_w_per_m_k": [0.668, 0.534, 0.621], "by_temperature_w_per_m_k": {"100 K": 0.357, "150 K": 0.459, "200 K": 0.527, "250 K": 0.574, "300 K": 0.608, "400 K": 0.649, "500 K": 0.673, "600 K": 0.688}}, "dielectric_response": {"method": "Perturbation theory in r²SCAN+rVV10 by our DFT code, on a shifted 2×2×2 mesh, with the ions' part from the harmonic modes at Γ. One soft mode can dominate that part in a cell.", "known_error": "These weren't themselves checked against measurements. In 356 oxide cells both constants were a median 2% above those of a method in VASP, whose static constant erred by about 25% against measured oxides. That one was 1.6 to 1.8 times too high for five of nine films with much La or Zr, and only 0.4 to 0.6 of the four highest measured constants, those of Nb₂O₅, SrTa₂O₆, LaLuO₃ and a bismuth borate.", "electronic_dielectric_constant": 3.54, "static_dielectric_constant": 11.1, "mean_born_charges_e": {"Ge": 3.47, "In": 3.28, "O": -1.91, "Si": 3.31}}, "run_times": ["r²SCAN+rVV10 relaxation, perturbation theory with a field and Allen–Feldman sums in our DFT code (99 atoms): 525 s on 16 vCPUs (AMD EPYC)."]}